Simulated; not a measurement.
{"formula": "FePt6Sn", "space_group": "P4/mmm", "property": "Mössbauer parameters", "of": {"nucleus": "119Sn"}, "method": {"name": "r²SCAN", "program": "dft", "known_error": "In our tests its isomer shifts missed 27 measured ones by 0.12 mm/s on average, and its splittings were typically a quarter off, and too large for tin(II)."}, "notes": ["The parameters are for atoms at rest. Velocities are for the γ ray of 23.87 keV. The splitting has the sign of eQVzz, for the excited level's tabulated quadrupole moment Q of −132 mb (Stone, IAEA, INDC(NDS)-0833, 2021).", "The hyperfine field rests on the calculated magnetic order, leaves out its orbital and dipolar parts, and isn't given as a value. At Sb in Pd₂MnSb it was 15% too large (Phys. Rev. C 13, OSTI 7362589).", "The isomer shift is against CaSnO₃ or SnO₂, from the density at the nucleus by a straight line that is fitted to the measured shifts of 27 sites. How well it ranks similar crystals hasn't been tested.", "Spin–orbit coupling is left out, which can move the gradients at and beside Pt and Sn. In our tests it moved some heavy elements' by next to nothing, and Bi's in Bi₂Se₃ by over half.", "The gradients are those of the magnetic state, whose order, uneven filling of the orbitals or slight distortion can give a site a gradient or an asymmetry that the structure's symmetry forbids.", "The remaining notes are on the crystal's structure and ground state.", "r²SCAN puts the magnetic metals Cr, Fe and Co too low in energy beside many of their compounds, so one that has been made can seem unstable, most of all where that element is among its competing phases.", "r²SCAN can give a metal moments that are too large, or that the real one lacks, and can choose the wrong order."], "values": {"sites": {"Sn": {"isomer_shift_mm_per_s": 1.42, "quadrupole_splitting_mm_per_s": -0.2, "Vzz_1e21_V_per_m2": 2.43, "asymmetry": 0.09, "Vzz_axis": "along c", "contact_hyperfine_field_T": null}}}, "structure": {"cell": {"a": 3.948, "c": 7.952}, "sites": [["Fe", "1a", 0, 0, 0], ["Pt", "1c", 0.5, 0.5, 0], ["Pt", "1d", 0.5, 0.5, 0.5], ["Pt", "4i", 0, 0.5, 0.2387], ["Sn", "1b", 0, 0, 0.5]], "relaxed_in": "r²SCAN", "starting_structure": "a calculated one from the Alexandria database"}, "ground_state": {"method": "r²SCAN", "program": "dft", "energy_above_hull_meV_per_atom": 8, "magnetic_order": "antiferromagnetic"}, "notes_on_the_results": {"notes": ["At Sn the calculation gives a contact hyperfine field of size 5.0 T.", "By Löwdin's projections, Sn's valence shell holds 1.46 s and 2.65 p electrons, of which the p orbital along the axis of Vzz holds 0.89 electrons, and the two across it 0.88 each on average. These counts move charge from anions to cations, so they compare only between sites with like neighbours, and to about 0.03 electron. In our tests an imbalance of under 0.2 electron followed the gradient poorly. In a few test crystals an s electron was worth about +3.6 mm/s of shift, and a p electron −0.4."]}, "run_times": {"this_property": ["r²SCAN single point with electric field gradients, 2 runs (16 atoms, spin-polarised): 41 s (350 k-points) and 67 s (784 k-points) on 16 vCPUs (AMD EPYC).", "r²SCAN single point (16 atoms, 350 k-points, spin-polarised): 40 s on 16 vCPUs (AMD EPYC).", "Together these used 39 vCPU-minutes."]}}